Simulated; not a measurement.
{"formula": "MnN2Se2", "space_group": "C2/m", "property": "band gap", "method": {"name": "HSE06, without phonons or spin–orbit coupling", "program": "dft", "known_error": "In our tests HSE06 and r²SCAN disagreed on which magnets are half-metals, as on Co₂MnSi and Co₂FeSi, and we have no test of one spin's gap against measurement."}, "notes": ["HSE06 exaggerates a metal's splitting of the spins, and can make a half-metal of one that really has no such gap, or no moments.", "The calculation keeps the crystal's symmetry, so it could miss a gap that needs orbitals or charges to order, or atoms to pair.", "The remaining notes are on the crystal's structure and ground state.", "r²SCAN+rVV10 can give a metal moments that are too large, or that the real one lacks, and can choose the wrong order."], "caution": "The crystal's structure or ground state is in some doubt; see the notes after the results.", "values": {"band_gap_eV": 0.0, "gap_of_one_spin_eV": 1.68}, "structure": {"cell": {"a": 6.145, "b": 3.536, "c": 9.747, "beta": 83.57}, "sites": [["Mn", "2a", 0, 0, 0], ["N", "4i", 0.0469, 0, 0.5445], ["Se", "4i", 0.3585, 0, 0.8559]], "relaxed_in": "r²SCAN+rVV10", "starting_structure": "a calculated one from the Alexandria database"}, "ground_state": {"method": "r²SCAN+rVV10", "program": "dft", "energy_above_hull_meV_per_atom": 20, "band_gap_eV": 0.0, "magnetic_order": "ferromagnetic", "kind_of_order_is_decided_in_this_method": false}, "notes_on_the_results": {"notes": ["The valence and conduction bands overlap, by at least 0.14 eV.", "It is a half-metal in HSE06: the minority spin has a gap of 1.68 eV, with the Fermi level about 0.5 eV above the gap's lower edge.", "In r²SCAN+rVV10 it is a half-metal too.", "The remaining notes are on the crystal's structure and ground state.", "The crystal's relaxation moved far from the starting structure.", "The magnetic order is undecided, since the lowest states are too close to rank with confidence.", "The ground state's bands, in r²SCAN+rVV10, touch or overlap only slightly, and that functional can close a real gap."]}, "run_times": {"this_property": ["HSE06 single point with band energies, 2 runs (5 atoms, 192 k-points, bands at 9 k-points, spin-polarised): 38 to 39 s each on 16 vCPUs (AMD EPYC).", "PBEsol+U single point, 6 runs (5 atoms, 30 k-points, spin-polarised): 6 to 7 s each on 4 vCPUs (AMD EPYC), summing to 39 s.", "PBEsol+U search for the lowest filling of the orbitals (5 atoms, 30 k-points, spin-polarised, light settings): 23 s on 4 vCPUs (AMD EPYC).", "Together these used 25 vCPU-minutes."]}}